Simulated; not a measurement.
{"material": "amorphous C₅₈H₄₂ at 2.461 g/cm³", "nominal_atomic_percent": {"C": 58.0, "H": 42.0}, "how_its_cells_were_made": "Learned potentials (NEPs) cooled 6 melts of about 143 atoms (starting temperature 4000 K) at 8.8 K/ps, at the stated density. Of several coolings of each, the amorphous one of lowest energy was annealed by the learned potential PET-MAD. The amorphous ones were 5 from NEP89. VASP, in r²SCAN+rVV10 without spin, then relaxed each glass's atoms at 0 K. Springs hindered gas molecules from forming while it was hot. The density is an input. So fast a quench leaves far more dangling bonds than a real film has, and the composition may really crystallise or unmix.", "remarks": ["Some of these results are doubtful; see the notes after them."], "cell": "Number 1 of 5. One cell's values scatter about the glass's.", "atoms_in_the_cell": {"C": 83, "H": 60}, "structure": {"method": "A learned potential's quench, last relaxed in r²SCAN+rVV10 by our DFT code.", "cubic_cell_side_angstrom": 8.936, "positions_angstrom": {"C": [[1.66, 8.13, 3.37], [1.56, 4.98, 4.24], [7.32, 0.08, 8.54], [6.28, 6.21, 8.41], [7.03, 5.72, 1.64], [4.98, 0.6, 0.6], [4.81, 7.55, 7.02], [2.83, 5.62, 4.88], [4.35, 5.23, 7.5], [7.72, 4.69, 5.7], [8.59, 1.54, 1.36], [1.15, 6.32, 1.07], [2.21, 7.83, 5.77], [1.83, 1.52, 2.63], [8.24, 5.54, 2.5], [2.19, 2.89, 2.94], [0.42, 3.98, 0.96], [4.42, 3.88, 2.92], [5.11, 1.09, 3.03], [0.38, 1.37, 5.03], [3.46, 7.8, 0.62], [2.9, 0.75, 1.96], [6.39, 1.03, 0.39], [1.35, 3.62, 8.89], [5.78, 7.83, 2.18], [7.82, 7.89, 0.69], [2.46, 1.78, 7.65], [5.76, 6.28, 2.2], [4.3, 1.28, 1.77], [1.61, 2.16, 8.8], [5.66, 8.34, 4.85], [7.19, 7.25, 6.39], [3.53, 2.98, 3.6], [3.3, 0.7, 4.48], [6.44, 1.73, 2.74], [0.34, 5.2, 1.53], [5.57, 4.31, 3.71], [0.5, 8.41, 2.44], [3.65, 2.73, 7.59], [8.1, 2.3, 7.56], [4.65, 8.21, 5.74], [3.38, 8.64, 5.38], [5.22, 8.55, 3.39], [0.4, 7.77, 1.06], [7.13, 0.98, 1.64], [7.35, 6.46, 0.39], [2.55, 8.71, 0.97], [5.18, 5.37, 8.81], [4.9, 8.1, 0.91], [8.3, 3.0, 1.14], [3.67, 6.57, 7.29], [1.17, 7.71, 4.69], [8.47, 0.9, 7.97], [2.42, 0.45, 3.41], [2.01, 5.95, 8.86], [1.24, 3.54, 3.89], [6.32, 4.31, 6.11], [8.57, 5.3, 6.77], [6.97, 8.15, 5.43], [7.54, 3.06, 8.74], [0.52, 1.1, 0.14], [3.0, 6.82, 8.57], [3.88, 4.67, 1.83], [1.25, 8.71, 0.29], [5.62, 5.83, 3.62], [7.36, 1.86, 3.89], [8.55, 0.99, 3.75], [3.25, 4.18, 7.4], [2.13, 4.59, 8.34], [4.58, 2.08, 6.62], [4.73, 5.68, 1.26], [1.15, 2.68, 5.09], [5.42, 5.43, 6.45], [8.51, 6.81, 6.85], [2.62, 6.45, 6.16], [0.45, 1.06, 2.48], [4.29, 1.75, 4.15], [5.58, 3.64, 5.03], [4.94, 2.47, 5.33], [6.24, 2.43, 8.89], [8.14, 8.43, 3.16], [6.05, 6.66, 7.05], [7.18, 8.45, 1.97]], "H": [[0.28, 3.58, 3.4], [4.75, 6.28, 4.02], [8.75, 7.13, 7.85], [7.34, 2.27, 6.78], [8.53, 6.4, 3.07], [6.8, 4.71, 1.33], [1.41, 8.32, 8.22], [5.58, 4.37, 0.03], [2.34, 7.38, 3.0], [2.85, 4.22, 6.4], [8.55, 1.43, 5.77], [5.61, 2.93, 0.69], [0.79, 6.72, 4.61], [1.09, 0.67, 5.41], [8.93, 0.36, 7.15], [6.46, 6.23, 4.17], [6.17, 2.69, 2.35], [0.65, 4.97, 6.62], [4.25, 2.35, 1.58], [2.18, 2.43, 5.33], [3.5, 4.03, 1.02], [4.04, 2.69, 8.61], [0.31, 8.26, 4.96], [0.04, 2.79, 7.17], [2.96, 5.15, 2.19], [2.86, 0.79, 7.82], [6.87, 1.59, 4.82], [4.21, 8.17, 3.41], [6.8, 8.57, 7.73], [7.68, 2.88, 4.03], [2.29, 2.04, 0.7], [8.23, 5.95, 0.01], [8.18, 3.78, 5.36], [4.43, 0.82, 8.64], [8.34, 4.87, 7.72], [7.65, 3.34, 1.92], [0.72, 5.23, 4.85], [6.36, 3.64, 6.94], [2.19, 3.44, 2.02], [7.39, 4.09, 8.49], [8.06, 4.75, 3.21], [0.84, 3.28, 5.93], [1.42, 5.52, 3.32], [6.5, 4.03, 3.22], [4.82, 8.33, 7.77], [1.91, 1.71, 6.74], [5.73, 2.43, 7.92], [7.69, 5.37, 4.86], [3.32, 3.47, 4.54], [5.49, 7.56, 0.17], [3.62, 4.91, 5.01], [4.51, 1.02, 6.74], [1.78, 8.31, 6.65], [7.92, 7.64, 3.84], [3.19, 6.31, 4.12], [1.88, 6.55, 1.85], [1.77, 6.03, 6.66], [0.32, 7.24, 6.26], [7.76, 8.79, 5.17], [4.95, 5.78, 5.57]]}}, "density": {"method": "It's an input.", "g_per_cm3": 2.46}, "pressure": {"method": "The static pressure at that density, in r²SCAN+rVV10 by our DFT code.", "known_error": "It was within 1.5 GPa of VASP's in 19 films. It depends on the quench, and isn't a prediction of a deposited film's stress.", "caution": "Some of these results are doubtful; see the notes after them.", "gpa": 28.9, "notes_on_the_results": {"caution": ["At this density the quenched network is strongly compressed, so the values below aren't those of a film that is free of stress."]}}, "thermal_conductivity": {"method": "Calculated by the harmonic theory of Allen and Feldman, in r²SCAN+rVV10 without spin, by our plane-wave PAW DFT code. That relaxed the cell's atoms again at its volume, to 0.003 eV/Å, and found its force constants by perturbation theory, at 500 eV and the k-point (¼, ¼, ¼). They were interpolated to 4×4×4 wavevectors. The long-ranged forces of the Born charges are left out in this cell, where the filled and empty levels at that k-point, which may be a defect's, lie within 0.5 eV, and the levels there are smeared by 0.05 eV. A mode's diffusivity sums its couplings to the others by the heat flux, and we gave that sum's delta function a Gaussian's standard deviation of 2.7 meV, which is four spacings of the lower half of the modes. The modes have Bose–Einstein statistics, and the structure is frozen at every temperature. Anharmonicity, the long free paths of sound waves, any electrons' heat and a film's interfaces are left out.", "known_error": "It failed its check, and can read far too low. For 17 films of silicon nitride, silicon and carbon at room temperature, it gave a median 0.7 of the measured value, and 0.4 to 1.0 for eight in ten. It told them apart no better than one constant does. Hydrogenated silicon came out at a third of the measured value, and a bulk diamond-like carbon at under a tenth. Three carbon films read 0.8 to 1.5 at room temperature, and 0.4 to 0.9 at 100 K.", "cautions": ["Some of these results are doubtful; see the notes after them."], "at_300_k_w_per_m_k": 1.41, "along_x_y_and_z_at_300_k_w_per_m_k": [1.57, 1.42, 1.24], "by_temperature_w_per_m_k": {"100 K": 0.377, "150 K": 0.665, "200 K": 0.941, "250 K": 1.19, "300 K": 1.41, "400 K": 1.76, "500 K": 2.01, "600 K": 2.19}, "notes_on_the_results": {"cautions": ["In this cell, halving or doubling the Gaussian changes the value at 300 K by 12%.", "In this cell, halving or doubling the Gaussian changes the value at 100 K by 36%."]}}, "notes_on_the_results": {"remarks": ["1 of the 6 melts ended with crystallites or stacked layers, and is left out."]}, "run_times": ["r²SCAN+rVV10 relaxation, perturbation theory and Allen–Feldman sums in our DFT code (143 atoms): 435 s on 16 vCPUs (AMD EPYC)."]}